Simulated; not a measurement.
{"formula": "La2RhSi3", "space_group": "P6/mmm", "property": "surface energy and work function", "of": {"face": "(0 0 0 1)", "terminations": ["half a plane of La, with RhSi3 at 2.19 Å beneath it as cut", "half a plane of La, with RhSi3 at 2.19 Å beneath it as cut"]}, "method": {"name": "r²SCAN on a slab", "program": "dft", "known_error": "In our r²SCAN tests, work functions were 0.2 eV too low on average and up to 0.7 (37 faces of 16 crystals), and five elements' mean surface energies within 21% of measurement; compounds' are untested."}, "notes": ["The surface stress is rough: in our test on one face of a metal, it went from 0.8 to 1.9 N/m with the mesh and the thickness.", "The cut leaves half of one plane on each side, and a face that ends in a whole plane can have very different values.", "The cut breaks 30.2 La–Si (3.24 Å) and 10.1 La–Rh (3.24 Å) bonds per nm², for the two new faces together.", "The slab's two sides end in the same planes, but their atoms may lie differently, so its energy and stress are their means, and any pair of numbers has one for each.", "The slab is bare and stoichiometric. A learned potential (PET-OMat) chose its cut and starting positions, from which r²SCAN relaxed it, with its middle held. A reconstruction may have been missed, and no other thickness was tried."], "values": {"mean_surface_energy_J_per_m2": 1.55, "work_function_eV": [1.76, 1.75], "mean_tensile_surface_stress_averaged_over_directions_N_per_m": 0.7, "outer_atoms_move_out_from_slab_middle_A": [{"La": -0.32}, {"La": {"least": -0.43, "greatest": -0.29}}]}, "structure": {"cell": {"a": 8.293, "c": 4.37}, "sites": [["La", "1a", 0, 0, 0], ["La", "3f", 0.5, 0, 0], ["Rh", "2d", "1/3", "2/3", 0.5], ["Si", "6m", 0.1667, 0.3334, 0.5]], "relaxed_in": "r²SCAN", "starting_structure": "a calculated one from the Materials Project", "slab": {"atoms": 36, "thickness_A": 13.1, "surface_cell": {"a": 8.29, "b": 8.29, "gamma": 120.0}}}, "ground_state": {"method": "r²SCAN", "program": "dft", "energy_above_hull_meV_per_atom": 0, "magnetic_order": "none"}, "notes_on_the_results": {"notes": ["Another cut of this face gives 1.7 J/m², as the mean of its two sides.", "The remaining notes are on the crystal's structure and ground state.", "The crystal's relaxation began in space group P6_3/mmc with 24 atoms in the primitive cell, and ended within 0.03 Å of the higher symmetry of space group P6/mmm."]}, "run_times": {"this_property": ["The learned potential PET-OMat, first guess at the structure, which DFT may not use (12 atoms): 11 s on 4 vCPUs (AMD EPYC).", "The learned potential PET-OMat, screening and relaxations of candidate slabs, 3 runs (at most 112 atoms): from 26 s (1 face) to 2.3 min (11 faces) on 16 vCPUs (AMD EPYC), summing to 3.8 min.", "r²SCAN relaxation in a fixed cell, 4 runs (cell with vacuum, 6 steps): from 29 s (36 atoms, 25 k-points) to 65 s (48 atoms, 15 k-points) on 16 vCPUs (AMD EPYC), summing to 3.1 min.", "r²SCAN single point, 6 runs: from 30 s (36 atoms, 49 k-points, cell with vacuum) to 63 s (48 atoms, 49 k-points, cell with vacuum) on 16 vCPUs (AMD EPYC), summing to 4.2 min.", "r²SCAN single point (12 atoms, 735 k-points): 24 s on 4 vCPUs (AMD EPYC).", "Together these used 3.0 vCPU-hours.", "These runs were for 4 cuts of its faces together."]}}